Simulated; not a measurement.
{"formula": "Bi2WO6", "space_group": "P4_2/mnm", "property": "Seebeck coefficient against doping and temperature", "of": {"carriers": "electrons"}, "method": {"name": "Boltzmann equation at a constant relaxation time, on HSE06's bands with spin–orbit coupling, as our own script fitted them to its levels and r²SCAN's", "program": "The DFT code and BoltzTraP2 26.3.1", "known_error": "In our only tests with gaps over 1 eV in r²SCAN, on three oxides and TiCoSb, whose gaps reach 2.2 eV, it fell short of all 14 measured coefficients, typically by a third. Our checks add no k-points between the lines that a note describes, so a value can occasionally be off by several times what they show, above all where many bands cross near an edge, as in a supercell."}, "notes": ["Each mass is that of one parabolic band with as many electrons and the same conductivity or Seebeck coefficient.", "The values without an axis are for grains of all orientations side by side.", "While one sign of carrier conducts, the coefficient depends on how the relaxation time changes with energy, and not on its length. The second set of values has scattering in proportion to the density of states, which in doped crystals missed measurements by more, nearly always falling short, and sometimes had the wrong sign.", "The highest power factor is sought among the dopings of 10¹⁷ to 10²¹ per cm³ that give the coefficient the carriers' own sign, and leave the Fermi level within 0.5 eV of the gap.", "Doping only moves the Fermi level in the static crystal's bands, which is crude at 10²¹ per cm³. Phonon drag and polarons are left out, and whether the crystal can be so doped or so heated isn't calculated.", "The remaining notes are on the crystal's structure and ground state.", "The gap in r²SCAN is typically 20 to 30% too narrow, by our tests.", "With spin–orbit coupling a gap in r²SCAN is usually too narrow, so it needn't be nearer the real one than the gap without."], "caution": "The crystal's structure or ground state is in some doubt; see the notes after the results.", "structure": {"cell": {"a": 5.035, "c": 10.352}, "sites": [["Bi", "4e", 0, 0, 0.3363], ["W", "2a", 0, 0, 0], ["O", "4f", 0.2751, 0.2751, 0], ["O", "8j", 0.3189, 0.3189, 0.363]], "relaxed_in": "r²SCAN", "starting_structure": "a calculated one from the Alexandria database"}, "values": {"net_doping_per_cm3": [1e+18, 1e+19, 1e+20, 1e+21], "seebeck_coefficient_microvolt_per_K": {"300 K": [-481, -286, -116, -33], "600 K": [-576, -379, -193, -72], "900 K": [-639, -441, -250, -104]}, "seebeck_coefficient_with_scattering_by_density_of_states_microvolt_per_K": {"300 K": [-431, -237, -75, -1], "600 K": [-516, -319, -133, -5], "900 K": [-568, -370, -178, -22]}, "seebeck_coefficient_by_axis_microvolt_per_K": {"a": {"300 K": [-484, -288, -119, -36], "600 K": [-582, -385, -199, -75], "900 K": [-645, -447, -256, -105]}, "c": {"300 K": [-475, -279, -107, -10], "600 K": [-556, -359, -169, -56], "900 K": [-613, -415, -224, -99]}}, "conductivity_over_relaxation_time_1e18_per_ohm_m_s": {"300 K": [0.052, 0.52, 4.9, 31], "600 K": [0.046, 0.46, 4.4, 30], "900 K": [0.04, 0.4, 3.8, 27]}, "conductivity_over_relaxation_time_by_axis_1e18_per_ohm_m_s": {"a": {"300 K": [0.059, 0.59, 5.6, 41], "600 K": [0.054, 0.54, 5.2, 39], "900 K": [0.048, 0.47, 4.6, 35]}, "c": {"300 K": [0.039, 0.38, 3.4, 11], "600 K": [0.031, 0.31, 2.8, 12], "900 K": [0.024, 0.24, 2.2, 12]}}, "undoped_seebeck_coefficient_microvolt_per_K": {"900 K": 10}, "undoped_seebeck_coefficient_with_scattering_by_density_of_states_microvolt_per_K": {"900 K": null}, "undoped_seebeck_coefficient_by_axis_microvolt_per_K": {"a": {"900 K": -682}, "c": {"900 K": 781}}, "undoped_conductivity_over_relaxation_time_1e18_per_ohm_m_s": {"900 K": 2.3e-05}, "undoped_conductivity_over_relaxation_time_by_axis_1e18_per_ohm_m_s": {"a": {"900 K": 1.9e-05}, "c": {"900 K": 3.3e-05}}, "undoped_carriers_of_each_sign_per_cm3": {"900 K": 300000000000000.0}, "fermi_level_above_the_conduction_band_bottom_eV": {"300 K": [-0.08, -0.02, 0.08, 0.3], "600 K": [-0.22, -0.1, 0.04, 0.29], "900 K": [-0.38, -0.2, -0.01, 0.25]}, "conductivity_mass_in_electron_masses": {"300 K": [0.54, 0.54, 0.58, 0.91], "600 K": [0.61, 0.61, 0.64, 0.94], "900 K": [0.71, 0.71, 0.74, 1.0]}, "seebeck_mass_in_electron_masses": {"300 K": [0.91, 0.91, 0.93, 1.1], "600 K": [0.95, 0.95, 0.97, 1.2], "900 K": [1.0, 1.0, 1.1, 1.3]}, "highest_power_factor_over_relaxation_time_1e10_W_per_m_K2_s": {"300 K": 6.7, "600 K": 17, "900 K": 31}, "doping_at_that_power_factor_per_cm3": {"300 K": 7e+19, "600 K": 2e+20, "900 K": 5e+20}, "seebeck_coefficient_at_that_power_factor_microvolt_per_K": {"300 K": -135, "600 K": -142, "900 K": -139}, "gap_of_these_bands_eV": 2.03}, "ground_state": {"method": "r²SCAN", "program": "dft", "energy_above_hull_meV_per_atom": 128, "magnetic_order": "none"}, "notes_on_the_results": {"notes": ["The bands are r²SCAN's, corrected by a fit to HSE06's own levels at 36 k-points. Near the edges the fit misses a point that is left out of it by about 5 meV, on average.", "The bands have a gap of 2.03 eV, against a gap of 1.45 eV in r²SCAN with spin–orbit coupling.", "Within 0.3 eV of their bottom, the conduction bands have minima at M (one valley, shared by 2 bands). Valleys with a barrier of under 15 meV between them count as one. Where two bands cross, the interpolation can make the crossing look like a valley.", "The sums count the calculated bands' states within 1.2 eV of the band edges, with BoltzTraP2's limit on the Fermi function's argument (fd._FD_XMAX) set to 60. For the second set, our script finds the mean squared velocity at each energy in bins of 0.005 meV, on up to eight randomly shifted k-meshes.", "BoltzTraP2 interpolated the bands from 738 k-points that symmetry leaves distinct, and misses further points near the edges by about 1 meV. The crystal's lattice planes lie up to 10.4 Å apart, so each k-point near a band edge was put on a line of 16 across the zone, at right angles to those planes. As a check, the sums were repeated with lines of half as many, and with a Fourier series that is smoother from one line to the next, each time with other random shifts. That changes the given tables of Seebeck coefficients and conductivities by 5% or less, with a coefficient's size taken as at least 86 μV/K and at most 500. Any that it changes by over 5%, or doesn't give, is null, as is an axis's coefficient wherever its conductivity is. So is any mass or power factor that rests on one, or itself changes by over 10%, or whose best doping isn't settled.", "The undoped values hang on the gap, and the coefficient above all on the assumption that electrons and holes have the same relaxation time. At 900 K they hold only for a perfect crystal, since a real one's defects can outnumber so few carriers. At 300 and 600 K so few carriers cross the gap that they aren't given.", "The remaining notes are on the crystal's structure and ground state.", "The crystal lies 128 meV per atom above another structure of this formula, a measured one (COD 2108252) in space group Pca2_1."]}, "run_times": {"this_property": ["r²SCAN+SOC single point with band energies, 6 runs (18 atoms, 75 k-points): from 19 s (bands at 6 k-points) to 53 s (bands at 81 k-points) on 16 vCPUs (Intel Xeon), summing to 3.7 min.", "Gaussian-process model of a hybrid's correction to the bands, 3 runs: 1 s each on 4 vCPUs (AMD EPYC), summing to 3 s.", "HSE06+SOC single point with band energies, 3 runs (18 atoms, 16 k-points, light settings): from 90 s (bands at 9 k-points) to 2.8 min (bands at 12 k-points) on 16 vCPUs (Intel Xeon), summing to 6.5 min.", "r²SCAN+SOC single point with band energies, 7 runs (18 atoms, 75 k-points): from 66 s to 2.7 min (both of those: bands at 84 k-points) on 16 vCPUs (Intel Xeon), summing to 12 min.", "BoltzTraP2, band interpolation and Boltzmann transport, 3 runs (18 atoms, 8 bands): from 15 s (389 irreducible k-points) to 19 s (738 irreducible k-points) on 4 vCPUs (AMD EPYC), summing to 50 s.", "BoltzTraP2, band interpolation and search for valleys (18 atoms, 8 bands, 157 irreducible k-points): 4 s on 4 vCPUs (AMD EPYC).", "Together these used 5.9 vCPU-hours."]}}